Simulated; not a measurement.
{"formula": "Sc3AlO6", "space_group": "R-3", "property": "effective masses", "method": {"name": "r²SCAN without spin–orbit coupling or phonons, as the bare bands' conductivity masses, averaged over each edge's carriers at 300 K", "program": "The DFT code and BoltzTraP2 26.3.1", "known_error": "We have no test on bands as narrow as its electrons', whose masses depend strongly on the functional, and whose real carriers often hop as small polarons, while in our tests the holes' masses of nine semiconductors were 13% off HSE06's."}, "notes": ["A carrier's mass is the harmonic mean over directions.", "The distance to the next band is the least at one k-point, among the states within 0.1 eV of the edge.", "Coordinates of k are in the reciprocal axes of the conventional cell.", "The remaining notes are on the crystal's structure and ground state.", "The gap in r²SCAN is typically 20 to 30% too narrow, by our tests."], "values": {"electron_mass_mₑ": 3.4, "electron_masses_by_direction_mₑ": {"in the ab plane": 4.2, "along c": 2.4}, "electron_density_of_states_mass_mₑ": 3.4, "effective_density_of_conduction_states_at_300_K_per_cm3": 1.6e+20, "conduction_bottom_at": "Γ", "distance_to_the_next_conduction_band_eV": 0.09, "hole_mass_mₑ": 2.8, "hole_masses_by_direction_mₑ": {"in the ab plane": 3.3, "along c": 2.2}, "hole_density_of_states_mass_mₑ": 7.3, "effective_density_of_valence_states_at_300_K_per_cm3": 4.9e+20, "valence_top_at": "zone-boundary point k = (0.5, 0.5, 0)", "distance_to_the_next_valence_band_eV": 0.0}, "structure": {"cell": {"a": 8.681, "c": 10.099}, "sites": [["Sc", "18f", 0.0422, 0.268, 0.205], ["Al", "3a", 0, 0, 0], ["Al", "3b", 0, 0, 0.5], ["O", "18f", 0.0269, 0.1845, 0.8843], ["O", "18f", 0.0263, 0.202, 0.4011]], "relaxed_in": "r²SCAN", "starting_structure": "a calculated one from the Alexandria database"}, "ground_state": {"method": "r²SCAN", "program": "dft", "energy_above_hull_meV_per_atom": 0, "magnetic_order": "none"}, "run_times": {"this_property": ["r²SCAN single point with band energies, 5 runs (20 atoms, 54 k-points): from 4 s (bands at 46 k-points) to 13 s (bands at 320 k-points) on 16 vCPUs (AMD EPYC), summing to 52 s.", "BoltzTraP2, band interpolation and Boltzmann transport (20 atoms, 8 bands, 561 irreducible k-points): 8 s on 4 vCPUs (AMD EPYC).", "Together these used 14 vCPU-minutes."]}}